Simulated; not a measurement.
{"series": "Guests making the same hops into vacancies of amorphous ZrB₂, in which only the guest changes", "guest": "K", "host": "amorphous ZrB₂", "what": "One K atom on a site of Zr, hopping into a vacancy of that site's element beside it. A real glass needn't diffuse by vacancies, which can close up, above all when it's warm.", "method": "Plane-wave PAW DFT in our DFT code, in neutral cells at the host's own lattice, with a Gaussian smearing of 0.1 eV and no vibrational terms. r²SCAN relaxed the atoms to about 0.025 eV/Å, and ran climbing-image elastic bands to 0.06, at the one k-point (¼, ¼, ¼) and without the program's default test that a top has only one unstable direction. Its energies are single points with a search for lower electronic states, on a shifted 2×2×2 mesh, with a smooth cutoff centred on 510 eV, and are extrapolated to no smearing. PBEsol and RPBE have the same structures, scaled to the host's volume in that functional, with no relaxation or search of their own, so a very low barrier can come out negative. They start from r²SCAN's state, or for a foreign guest from V to Ni afresh, with a moment on it.", "search": "The learned potential PET-MAD-S 1.6 tried 24 random vacancies, each with up to three of its nearest like atoms. 23 stayed open at both ends of a hop with a barrier, and each took its easiest such hop. r²SCAN ran 12 of them for the host's own atom, and these are among those that it confirmed. So they aren't a fair sample of all its sites, and probably favour that atom over a guest. A guest starts from that atom's band. The potential also relaxed three bowed paths for it, and r²SCAN ran the lowest that went another way, if that was about as low. Other neighbours' hops, and the vacancy's way back round the guest, weren't tried.", "definitions": "The substitution energy is that of exchanging a host atom for the guest, with both elements as reservoirs. It and the binding count from any lower state to which the host relaxed once its atom was put back (host_settled_by_eV). A vacancy's formation energy is against its own element too. The binding is positive where the guest makes the vacancy cheaper to form. The barrier is the path's top over its start. The activation over the host's own atom is the guest's barrier, less that atom's on the same hop and less the binding. An element's reference is its crystal, relaxed in each functional: body-centred cubic K; hexagonal close-packed Zr. A rate is (kT/h) exp(−barrier/kT), with that prefactor assumed, for a guest that is already at the start. It ignores the hop back, and so is no rate of diffusion. Neighbours lie within 0.45 Å of the sum of the two covalent radii. Charges and volumes are Bader's, and are null where the program warned of unstable basins at or beside the guest, and for Be, whose charges proved erratic. Moments are Hirshfeld's, and in a host that is otherwise no magnet a small one on the cell alone may be an artefact. atoms_near lists those within 3.6 Å of the guest, by their x, y and z from it in Å. band is at the one k-point, and gives each image's distance of the guest from its start in Å, and its energy in eV. Of the other bands, an unfinished one was usually stopped as too high, so its top is no saddle, and one to no well ends under 0.05 eV below its top. band's_warnings are the program's own codes. estimated_change_at_a_relaxed_volume_eV comes from the pressures and the bulk modulus, and isn't included in any value.", "lab_check": "This sort of host hasn't been checked. In metallic glasses, changes between guests in the main method's mean activation over the host's own atom missed those in measured activation energies of diffusion by 105% of their size.", "known_errors": "Sites differ, and one guest's barriers in one host scatter by a median 60% of their mean. A missed path leaves a barrier too high. Twice as many bowed paths from another seed moved 48 barriers by a mean of 0.000 eV (0.0% of their mean size). Going from the one k-point to the mesh moved 1309 barriers of voids and vacancies by a mean of 0.05 eV (5% of their mean size), and a 3×3×3 mesh then moved 16 voids' barriers by a mean of 0.02 eV (1% of their mean size). VASP's r²SCAN, on the same structures, differed from 23 barriers by a mean of 0.005 eV (0.5% of their mean size). The test of a top's order left 13 voids' barriers unchanged, 12 of them in metallic glasses. Three more, in trial cells of nitrides, gave no comparison, as the repeat found a lower start. No larger cell was tried.", "the_host": {"cells": "3 periodic cells with no surface, chosen from four or five for a low energy and no strong Bragg peak, though so small a cell can be partly ordered or demixed. Learned potentials quenched them from the melt (NEP89, under 1 GPa, at about 9 and 40 K/ps). The learned PET-MAD-S 1.6 annealed each briefly and kept whichever of 600 or more local disturbances, swaps of unlike atoms among them, lowered it, and r²SCAN relaxed it to about zero stress. Such a glass can still settle further, and a deposited film can be more porous, less pure or crystalline.", "atoms_in_a_cell": {"B": 80, "Zr": 40}, "in_r²SCAN_without_spin": {"density_g_cm3": 5.58, "one_cell's_rough_bulk_modulus_GPa": 190, "states_at_the_Fermi_level_per_eV_and_atom": 0.25, "mean_Bader_charges_e": {"B": -0.79, "Zr": 1.57}}}, "over_the_hops": {"on_Zr_sites": {"substitution_energy_eV": {"count": 4, "mean": {"r²SCAN": 5.0, "PBEsol": 5.15, "RPBE": 5.25}, "r²SCAN's_range": [3.82, 5.97], "r²SCAN's_standard_error": 0.55, "methods'_agreement_beyond_0.05_eV": {"on_each_member's_sign": {"agree": 4, "disagree": 0}, "on_each_pair's_order": {"agree": 6, "disagree": 0}}}, "binding_to_the_vacancy_eV": {"count": 3, "mean": {"r²SCAN": 0.51, "PBEsol": 0.5, "RPBE": 0.54}, "r²SCAN's_range": [0.44, 0.59], "r²SCAN's_standard_error": 0.04, "methods'_agreement_beyond_0.05_eV": {"on_each_member's_sign": {"agree": 3, "disagree": 0}, "on_each_pair's_order": {"agree": 2, "disagree": 1}}}, "barrier_eV": {"count": 2, "mean": {"r²SCAN": 0.35, "PBEsol": 0.38, "RPBE": 0.33}, "r²SCAN's_range": [0.12, 0.58], "r²SCAN's_standard_error": 0.23, "methods'_agreement_beyond_0.05_eV": {"on_each_member's_sign": {"agree": 2, "disagree": 0}, "on_each_pair's_order": {"agree": 1, "disagree": 0}}}, "activation_over_the_host's_own_atom_eV": {"count": 2, "mean": {"r²SCAN": -1.73, "PBEsol": -1.94, "RPBE": -1.83}, "r²SCAN's_range": [-1.91, -1.56], "r²SCAN's_standard_error": 0.18, "methods'_agreement_beyond_0.05_eV": {"on_each_member's_sign": {"agree": 2, "disagree": 0}, "on_each_pair's_order": {"agree": 1, "disagree": 0}}}}}, "hops": [{"hop": 1, "cell": 1, "between_sites_of": "Zr", "no_barrier": "From both sites the guest relaxed to within 1 Å of one place, so it makes no hop between them.", "substitution_energy_eV": {"r²SCAN": 3.82, "PBEsol": 4.02, "RPBE": 4.11}, "binding_to_the_vacancy_eV": {"r²SCAN": 0.59, "PBEsol": 0.5, "RPBE": 0.58}, "barrier_of_the_host's_own_atom_eV": {"r²SCAN": 1.09, "PBEsol": 1.2, "RPBE": 1.11}, "vacancy's_formation_energy_with_no_guest_eV": {"r²SCAN": 4.15, "PBEsol": 4.43, "RPBE": 3.87}, "in_r²SCAN": {"with_no_vacancy": {"distance_from_the_site_Å": 0.4, "neighbours": {"B": {"count": 13, "shortest_Å": 2.6, "mean_Å": 2.9}, "Zr": {"count": 8, "shortest_Å": 3.04, "mean_Å": 3.4}}, "charge_e": 0.6, "volume_Å³": 14.2, "moment_μB": 0.0}, "at_the_start": {"neighbours": {"B": {"count": 13, "shortest_Å": 2.63, "mean_Å": 2.94}, "Zr": {"count": 7, "shortest_Å": 3.03, "mean_Å": 3.42}}, "charge_e": 0.63, "volume_Å³": 15.0, "moment_μB": 0.0, "atoms_near": "B 1.49 1.06 1.89; B -0.88 -0.66 -2.45; B -0.14 -2.11 -1.75; B -1.89 -1.49 -1.41; B -1.59 2.29 -0.25; B 2.24 0.56 -1.85; B 2.62 -0.91 -1.04; B 1.55 -2.25 -1.18; Zr 0.54 2.94 0.53; B 0.87 -0.09 2.95; B -1.82 2.09 1.35; Zr -3.08 0.24 -0.05; B -0.02 -1.50 2.73; B -1.43 -0.60 2.77; Zr 2.25 -1.56 1.66; B 0.39 -3.22 -0.34; B -2.43 0.76 2.32; Zr -1.68 -2.82 1.11; B -2.41 2.03 -1.60; Zr 3.31 1.24 0.21"}}}, {"hop": 2, "cell": 1, "between_sites_of": "Zr", "barrier_eV": {"r²SCAN": 0.58, "PBEsol": 0.62, "RPBE": 0.55}, "end_over_start_eV": {"r²SCAN": -0.03, "PBEsol": 0.01, "RPBE": -0.02}, "substitution_energy_eV": {"r²SCAN": 4.31, "PBEsol": 4.6, "RPBE": 4.64}, "binding_to_the_vacancy_eV": {"r²SCAN": 0.44, "PBEsol": 0.41, "RPBE": 0.48}, "activation_over_the_host's_own_atom_eV": {"r²SCAN": -1.56, "PBEsol": -1.73, "RPBE": -1.65}, "barrier_of_the_host's_own_atom_eV": {"r²SCAN": 1.7, "PBEsol": 1.94, "RPBE": 1.72}, "vacancy's_formation_energy_with_no_guest_eV": {"r²SCAN": 3.8, "PBEsol": 4.2, "RPBE": 3.57}, "log10_of_the_hop's_rate_per_s": {"100 °C": {"r²SCAN": 5.1, "PBEsol": 4.5, "RPBE": 5.5, "spread": 1.0}, "400 °C": {"r²SCAN": 8.8, "PBEsol": 8.5, "RPBE": 9.0, "spread": 0.5}}, "in_r²SCAN": {"with_no_vacancy": {"distance_from_the_site_Å": 0.4, "neighbours": {"B": {"count": 12, "shortest_Å": 2.68, "mean_Å": 2.89}, "Zr": {"count": 8, "shortest_Å": 2.87, "mean_Å": 3.33}}, "charge_e": 0.59, "volume_Å³": 14.0, "moment_μB": 0.0}, "at_the_start": {"neighbours": {"B": {"count": 12, "shortest_Å": 2.62, "mean_Å": 2.93}, "Zr": {"count": 7, "shortest_Å": 2.86, "mean_Å": 3.4}}, "charge_e": 0.63, "volume_Å³": 14.9, "moment_μB": 0.0, "atoms_near": "B 0.03 -1.79 1.92; B -0.18 -2.68 0.48; B 1.11 2.06 1.43; B 0.58 1.08 2.57; Zr 1.39 2.27 -1.04; B -0.13 -0.44 2.84; B -2.03 0.01 -2.05; B -1.08 1.61 -2.19; B 2.10 -2.09 -0.51; B -1.94 0.24 2.32; B -2.97 -0.50 -0.51; Zr 0.43 -0.24 -3.07; B -2.90 0.56 1.01; B 1.53 -2.08 -2.04; Zr -1.65 -2.47 -1.53; Zr -1.35 2.74 1.40; B -0.92 3.13 -1.20; Zr -2.50 -2.10 1.37"}, "at_the_top": {"neighbours": {"B": {"count": 11, "shortest_Å": 2.52, "mean_Å": 2.87}, "Zr": {"count": 6, "shortest_Å": 2.93, "mean_Å": 3.54}}, "charge_e": 0.65, "volume_Å³": 15.7, "moment_μB": 0.0, "atoms_near": "B -1.39 -1.52 1.46; B 1.02 -2.04 -1.15; B -0.20 2.40 0.97; B -0.72 1.39 2.11; B -1.40 -0.15 2.36; B -1.51 -2.42 -0.02; Zr 0.09 2.50 -1.53; B 1.42 2.56 0.50; B 2.43 -1.67 -0.37; Zr 2.01 -0.03 -2.20; B 0.33 -1.85 -2.58; B 2.51 2.00 -0.69; B 0.99 2.22 2.22; B -0.42 -3.11 -1.43; Zr 0.81 -3.28 0.79"}, "moving_most_across_the_top": "the guest", "at_the_end": {"neighbours": {"B": {"count": 12, "shortest_Å": 2.65, "mean_Å": 2.82}, "Zr": {"count": 8, "shortest_Å": 3.31, "mean_Å": 3.58}}, "charge_e": 0.64, "volume_Å³": 14.8, "moment_μB": 0.0}, "jump_Å": 2.96, "neighbours_left_behind": 12, "other_atoms_that_moved_over_1_Å": [], "band": [[0.0, 0.0], [0.4, 0.16], [0.9, 0.46], [1.4, 0.6], [1.9, 0.49], [2.6, 0.02], [2.9, -0.13], [3.0, -0.19]], "moved_with_spin": false, "rise_in_the_cell's_pressure_from_start_to_top_GPa": 0.39, "estimated_change_at_a_relaxed_volume_eV": {"barrier": -0.02}}}, {"hop": 3, "cell": 2, "between_sites_of": "Zr", "barrier_eV": {"r²SCAN": 0.12, "PBEsol": 0.14, "RPBE": 0.12}, "end_over_start_eV": {"r²SCAN": -2.12, "PBEsol": -1.96, "RPBE": -1.95}, "substitution_energy_eV": {"r²SCAN": 5.97, "PBEsol": 6.09, "RPBE": 6.2}, "binding_to_the_vacancy_eV": {"r²SCAN": 0.49, "PBEsol": 0.58, "RPBE": 0.55}, "activation_over_the_host's_own_atom_eV": {"r²SCAN": -1.91, "PBEsol": -2.15, "RPBE": -2.01}, "barrier_of_the_host's_own_atom_eV": {"r²SCAN": 1.54, "PBEsol": 1.71, "RPBE": 1.58}, "vacancy's_formation_energy_with_no_guest_eV": {"r²SCAN": 5.12, "PBEsol": 5.4, "RPBE": 4.78}, "log10_of_the_hop's_rate_per_s": {"100 °C": {"r²SCAN": 11.2, "PBEsol": 11.0, "RPBE": 11.3, "spread": 0.3}, "400 °C": {"r²SCAN": 12.2, "PBEsol": 12.1, "RPBE": 12.3, "spread": 0.2}}, "in_r²SCAN": {"with_no_vacancy": {"distance_from_the_site_Å": 0.3, "neighbours": {"B": {"count": 10, "shortest_Å": 2.51, "mean_Å": 2.67}, "Zr": {"count": 6, "shortest_Å": 2.71, "mean_Å": 3.21}}, "charge_e": 0.55, "volume_Å³": 13.1, "moment_μB": 0.0}, "at_the_start": {"neighbours": {"B": {"count": 10, "shortest_Å": 2.46, "mean_Å": 2.74}, "Zr": {"count": 6, "shortest_Å": 2.93, "mean_Å": 3.45}}, "charge_e": 0.61, "volume_Å³": 14.4, "moment_μB": 0.0, "atoms_near": "B 1.65 -0.41 -1.78; B 0.89 0.41 2.36; B -0.57 -2.53 -0.35; B -1.43 -1.96 1.10; B 0.01 1.76 2.03; B 0.61 0.82 -2.53; B -2.64 -0.79 0.65; B -1.09 2.69 -0.39; Zr 2.55 1.32 0.59; B -1.45 2.22 1.28; B -0.52 2.19 -1.96; Zr -1.53 -0.04 2.73; Zr -0.42 -1.64 -2.65; Zr -2.91 0.98 -1.13; B 3.22 -0.71 -0.87"}, "at_the_top": {"neighbours": {"B": {"count": 10, "shortest_Å": 2.4, "mean_Å": 2.84}, "Zr": {"count": 8, "shortest_Å": 2.83, "mean_Å": 3.68}}, "charge_e": 0.63, "volume_Å³": 15.1, "moment_μB": 0.0, "atoms_near": "B 1.14 0.14 -2.11; B 0.37 0.99 2.18; B -1.16 -2.04 -0.64; B -1.98 -1.45 0.82; Zr 2.06 1.91 0.32; B -0.48 2.30 1.72; B 2.75 -0.15 -1.16; B 0.08 1.36 -2.73; B -3.13 -0.25 0.36; B 2.02 0.47 2.39; Zr -2.04 0.49 2.42; Zr -0.93 -1.11 -2.90; B 0.22 -3.08 -1.03; B -1.58 -1.91 2.45; B -1.95 2.75 1.01"}, "moving_most_across_the_top": "the guest", "at_the_end": {"neighbours": {"B": {"count": 13, "shortest_Å": 2.57, "mean_Å": 2.8}, "Zr": {"count": 9, "shortest_Å": 3.32, "mean_Å": 3.64}}, "charge_e": 0.64, "volume_Å³": 13.9, "moment_μB": 0.0}, "jump_Å": 2.63, "neighbours_left_behind": 9, "other_atoms_that_moved_over_1_Å": [], "band": [[0.0, 0.0], [0.8, 0.18], [1.2, 0.06], [1.9, -0.85], [2.4, -1.58], [2.6, -1.79], [2.6, -1.91]], "moved_with_spin": false, "rise_in_the_cell's_pressure_from_start_to_top_GPa": 0.06, "estimated_change_at_a_relaxed_volume_eV": {"barrier": 0.0}}}, {"hop": 4, "cell": 3, "between_sites_of": "Zr", "no_barrier": "From both sites the guest relaxed to within 1 Å of one place, so it makes no hop between them.", "no_binding": "The guest's places with and without the vacancy are 2.8 Å apart, so the difference between two sites would count as binding.", "doubts": ["At the start, the guest lies over 1 Å from its place in the hop of the host's own atom."], "substitution_energy_eV": {"r²SCAN": 5.91, "PBEsol": 5.91, "RPBE": 6.03}, "barrier_of_the_host's_own_atom_eV": {"r²SCAN": 0.85, "PBEsol": 0.74, "RPBE": 0.92}, "vacancy's_formation_energy_with_no_guest_eV": {"r²SCAN": 3.72, "PBEsol": 4.1, "RPBE": 3.45}, "in_r²SCAN": {"with_no_vacancy": {"distance_from_the_site_Å": 0.2, "neighbours": {"B": {"count": 9, "shortest_Å": 2.45, "mean_Å": 2.65}, "Zr": {"count": 8, "shortest_Å": 3.13, "mean_Å": 3.39}}, "charge_e": 0.57, "volume_Å³": 13.7, "moment_μB": 0.0}, "at_the_start": {"neighbours": {"B": {"count": 13, "shortest_Å": 2.74, "mean_Å": 3.02}, "Zr": {"count": 8, "shortest_Å": 3.27, "mean_Å": 3.67}}, "charge_e": 0.7, "volume_Å³": 16.2, "moment_μB": 0.0, "atoms_near": "B -2.36 1.40 -0.12; B 1.54 1.96 -1.28; B -2.69 -0.08 0.91; B -0.94 -2.47 1.14; B 2.79 -0.87 -0.37; B 1.57 2.47 0.49; B 1.83 -1.96 -1.30; B -2.40 -1.78 0.55; B 1.20 1.99 2.07; B 0.44 1.72 -2.61; B 2.92 0.84 -0.93; Zr 1.80 -2.45 1.19; B 0.69 -2.02 -2.51; B -2.19 1.41 -2.03; B -0.27 -2.35 2.63; Zr 1.98 0.01 -2.96; Zr -1.00 -0.37 -3.41; Zr 0.83 -0.28 3.48"}}}], "run_times": ["r²SCAN relaxations and elastic bands in our DFT code, for a hop into a vacancy, 4 runs (119 atoms): 21 to 36 s each on one H200.", "searches for lower electronic states, and single points in r²SCAN, PBEsol and RPBE, in our DFT code, 5 runs (119 to 120 atoms): 20 to 60 s each on one H200.", "a search for paths on the learned potential PET-MAD-S 1.6, 4 runs (119 atoms): 69 to 583 s each on 4 vCPUs (AMD EPYC, Intel Xeon).", "r²SCAN relaxations and elastic bands in our DFT code, for a hop into a vacancy, 4 runs (119 atoms): 21 to 29 s each on one H100.", "searches for lower electronic states, and single points in r²SCAN, PBEsol and RPBE, in our DFT code, 10 runs (119 to 120 atoms): 22 to 65 s each on one H100.", "r²SCAN relaxations in our DFT code, of a guest on the host's site, 4 runs (120 atoms): 77 to 96 s each on 8 vCPUs (AMD EPYC 9755).", "r²SCAN relaxation of an element's crystal in our DFT code, 2 runs (1 to 2 atoms): 8 to 12 s each on 8 vCPUs (AMD EPYC).", "PBEsol relaxation of an element's crystal in our DFT code, 2 runs (1 to 2 atoms): 7 to 8 s each on 8 vCPUs (AMD EPYC).", "RPBE relaxation of an element's crystal in our DFT code, 2 runs (1 to 2 atoms): 8 to 9 s each on 8 vCPUs (AMD EPYC)."]}